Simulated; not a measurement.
{"material": "amorphous SiO₂/largely crystalline HfO₂ with an oxide layer of 75% Y and 25% Ga", "family": "dipole layers between amorphous silica and largely crystalline hafnia", "design": {"dopant": "Ga", "codopant": "Y", "share": 75}, "added_cations_1e14_per_cm2": {"Ga": 1.81, "Y": 5.44}, "method": "Learned potentials made this structure. NEP89 quenched the two films, and PET-MAD relaxed them, and then, with every mass set to 25 u, melted the middle of the stack at 5000 K, held it at 3200 K for 4.5 ps, cooled it to 1400 K in 9 ps and then to 100 K, and relaxed it. r²SCAN at 500 eV (PAW, Γ point, dipole correction) then relaxed it for up to 12 steps, towards 0.12 eV/Å. Atoms tagged 0 stayed where the potentials put them, and those tagged 2 moved as one body. The undoped stacks' and crystalline oxides' values were calculated beforehand in the DFT code, with the same PAW files. A threshold shift is the vacuum step of a blank, which is the same stack with a layer of HfO₂, less this stack's.", "check_against_measurements": "This method missed its check: for six elements, differences between mean shifts were 0.32 V off, where 0.25 was allowed and predicting no change gives 0.44. That supports a large change's direction, and not its size. The other quantities are unchecked. No measured shift was compared for Ga. Measured with Y alone, in other stacks: −0.14 V for 0.1 nm of its oxide, and −0.22 V for 0.7 nm (Zheng et al., IEEE Transactions on Electron Devices, 2022).", "limits": "There is no silicon channel, gate metal or fixed charge, and the layer was put at the interface by hand. The potentials have no explicit long-range electrostatics. PET-MAD's energies favour large dipoles more than r²SCAN's do, so it probably exaggerates differences between layers. The slab's free faces can set its gap. The melt's height is fixed by an assumed volume for each oxide, which the added thickness mostly repeats.", "note": "This is one small glass. Its step scatters from glass to glass by 0.6 to 1.2 V, depending on the layer, so only the mean of many is a prediction. A state's shares are as the DFT code divides it among the atoms, and another division would give other shares.", "zero_of_the_shifts": "The blank only adds HfO₂ to HfO₂, which should shift nothing, yet its vacuum step lies 0.26 ± 0.05 V from that of the stack with no layer, for an unknown cause. So the zero of these shifts is unsure by about that much, and those from the blank were mostly more negative than the measured ones. This layer's mean shift is negative from the blank and positive from the stack with no layer, so the calculation doesn't show which way it moves a threshold.", "threshold_shift_of_all_cells_V": {"mean": -0.229, "standard_error": 0.067, "cells": 128, "mean_from_the_stack_with_no_layer": 0.036}, "r2SCAN": {"vacuum_step_hafnia_less_silica_eV": -1.609, "slab_gap_eV": 4.094, "highest_filled_state_shares": {"O": 0.94, "Si": 0.04, "Hf": 0.0, "Y": 0.01, "Ga": 0.0}, "lowest_empty_state_shares": {"O": 0.4, "Si": 0.0, "Hf": 0.59, "Y": 0.01, "Ga": 0.0}, "threshold_shift_V": -0.297, "largest_force_left_eV_per_angstrom": 0.085, "dopants": {"Ga": {"effective_coordination_number": 3.87, "oxygen_bond_angstrom": 1.849, "share_of_its_oxygens_on_Si": 0.43, "share_of_its_oxygens_on_Hf": 0.57}, "Y": {"effective_coordination_number": 5.19, "oxygen_bond_angstrom": 2.242, "share_of_its_oxygens_on_Si": 0.48, "share_of_its_oxygens_on_Hf": 0.59}}, "Si_O_Si_bridges": 41, "oxygens_on_one_Si": 14, "O_O_bonds": 0}, "structure_from_the_learned_potentials": {"cell_angstrom": [10.5, 10.5, 29.0], "elements": "O O O O O Si O Si O O O O Si O Si O Si O Si O O O O Si O Si Si Si O Si O O O Si O Si Si O Si Si O O Si O O Si O Si O O O O O O O Si Si O O O O Si O O O O O O Si O O Si O Hf O O O O Hf Hf O O Hf O O Hf O O Hf O Hf O O O O O Hf O Hf O O O O O O O Hf O O O Hf Hf Hf O O Hf O Hf Hf O O O Hf Hf Hf O O O O O O Hf Hf Hf O O Hf O O O O O O Hf O Y O O Ga Y O Y O O Y O Y O O Y O O O Ga", "tags": "00010111010101100110000000010110111000000010110111001100010111111011110112222121121122112121222212112222122121122112121222111122211211121111121211111111111111111111", "positions_angstrom": [[1.98, 3.914, 7.865], [7.871, 2.614, 7.983], [5.545, 5.747, 6.487], [5.574, 8.368, 10.375], [4.013, 0.08, 5.907], [2.906, 6.942, 13.037], [4.065, 6.448, 9.324], [1.918, 4.576, 11.276], [9.98, 6.447, 5.105], [8.373, 8.11, 16.166], [4.756, 4.007, 8.255], [6.524, 0.214, 11.976], [0.583, 4.335, 8.595], [7.17, 10.091, 9.357], [0.056, 5.115, 15.866], [0.914, 9.46, 8.844], [7.845, 2.907, 6.368], [0.689, 3.644, 15.769], [2.238, 10.223, 9.401], [8.814, 4.104, 5.847], [8.344, 1.584, 5.532], [6.611, 7.559, 8.164], [1.002, 4.284, 5.451], [5.262, 9.753, 6.523], [1.362, 9.98, 6.331], [8.335, 0.04, 6.055], [10.143, 5.045, 5.946], [7.664, 0.069, 10.814], [5.351, 8.254, 5.9], [7.447, 5.186, 11.072], [1.996, 8.236, 13.486], [2.798, 0.661, 8.158], [2.017, 5.694, 12.48], [8.789, 7.869, 11.845], [3.956, 0.068, 13.1], [9.176, 7.733, 5.744], [5.084, 4.227, 6.685], [10.095, 8.07, 7.04], [2.203, 3.553, 6.277], [0.196, 9.522, 7.396], [6.27, 3.27, 6.117], [4.989, 9.603, 8.11], [5.545, 0.162, 13.354], [9.394, 0.018, 7.31], [8.565, 1.488, 10.422], [4.539, 4.903, 9.643], [2.123, 1.965, 5.972], [4.07, 7.761, 10.307], [8.733, 9.439, 11.279], [7.904, 6.76, 11.004], [6.756, 10.362, 6.394], [8.835, 9.25, 5.126], [9.397, 5.346, 14.613], [8.276, 8.03, 13.423], [10.26, 2.956, 8.767], [2.582, 0.539, 6.559], [6.294, 7.138, 6.617], [3.116, 8.936, 9.823], [7.734, 7.048, 5.936], [5.825, 9.195, 14.27], [8.361, 4.137, 10.178], [8.383, 4.124, 13.928], [7.62, 4.754, 12.636], [3.838, 7.355, 11.811], [1.852, 0.638, 10.624], [10.331, 5.324, 7.548], [3.407, 4.29, 10.624], [0.955, 5.035, 10.003], [8.707, 2.799, 9.335], [5.95, 4.993, 10.482], [3.7, 4.014, 5.869], [6.151, 8.891, 8.987], [5.97, 1.35, 14.298], [1.856, 7.295, 22.367], [5.353, 0.612, 23.895], [0.105, 0.925, 22.068], [5.352, 3.419, 23.833], [9.554, 1.42, 17.137], [8.856, 2.045, 22.362], [2.363, 10.233, 14.224], [9.283, 7.132, 20.217], [1.853, 0.612, 23.89], [3.027, 4.233, 19.859], [2.967, 2.323, 19.233], [5.357, 8.672, 23.841], [5.356, 7.296, 22.371], [3.354, 7.612, 18.128], [2.03, 1.237, 15.551], [3.606, 9.961, 23.466], [1.857, 8.376, 20.288], [0.107, 9.963, 23.464], [1.023, 6.355, 15.655], [3.605, 0.926, 22.075], [8.856, 5.86, 23.892], [5.35, 5.858, 23.894], [7.109, 8.704, 21.89], [1.904, 8.809, 17.309], [0.105, 6.178, 22.073], [9.345, 9.819, 17.062], [5.786, 2.162, 20.129], [1.854, 5.859, 23.888], [3.605, 6.179, 22.072], [1.852, 3.419, 23.827], [7.104, 6.18, 22.079], [6.545, 0.545, 18.019], [3.598, 3.449, 21.877], [0.102, 4.708, 23.457], [3.905, 6.586, 14.246], [0.105, 8.699, 21.886], [9.23, 2.81, 13.569], [6.862, 4.029, 19.729], [3.601, 4.709, 23.459], [5.354, 2.045, 22.366], [7.534, 3.091, 18.08], [0.445, 9.304, 15.804], [7.106, 9.962, 23.471], [3.41, 4.798, 17.926], [1.854, 2.044, 22.359], [7.176, 0.212, 19.865], [1.858, 8.67, 23.836], [8.854, 3.42, 23.831], [0.1, 3.45, 21.874], [10.438, 8.731, 19.79], [3.763, 8.788, 19.816], [9.458, 2.733, 18.678], [0.425, 7.482, 18.228], [7.103, 3.453, 21.88], [7.105, 0.93, 22.081], [8.857, 8.671, 23.844], [4.62, 2.186, 16.994], [3.234, 10.156, 18.338], [7.103, 4.71, 23.464], [4.842, 6.231, 18.344], [4.565, 1.162, 18.692], [4.962, 4.773, 19.936], [8.86, 0.613, 23.892], [10.426, 5.669, 19.22], [0.755, 3.655, 18.66], [1.684, 5.621, 20.179], [5.124, 7.356, 20.08], [8.895, 4.421, 19.827], [3.614, 8.702, 21.885], [8.607, 9.551, 19.023], [8.856, 7.298, 22.372], [6.783, 5.606, 18.368], [10.487, 7.616, 14.202], [5.241, 10.17, 20.115], [5.584, 7.0, 16.501], [4.591, 7.904, 15.263], [0.271, 1.506, 11.606], [10.269, 7.39, 12.059], [2.475, 2.931, 16.989], [7.39, 3.973, 15.22], [3.24, 9.077, 15.733], [10.372, 1.644, 15.036], [9.624, 5.247, 17.226], [6.707, 1.956, 16.197], [0.55, 10.02, 18.29], [1.258, 3.282, 11.917], [7.588, 5.961, 16.433], [8.721, 1.631, 20.2], [8.348, 0.157, 15.383], [0.62, 0.369, 13.398], [7.606, 9.087, 14.755]]}, "structure_after_r2SCAN": {"cell_angstrom": [10.5, 10.5, 29.0], "elements": "O O O O O Si O Si O O O O Si O Si O Si O Si O O O O Si O Si Si Si O Si O O O Si O Si Si O Si Si O O Si O O Si O Si O O O O O O O Si Si O O O O Si O O O O O O Si O O Si O Hf O O O O Hf Hf O O Hf O O Hf O O Hf O Hf O O O O O Hf O Hf O O O O O O O Hf O O O Hf Hf Hf O O Hf O Hf Hf O O O Hf Hf Hf O O O O O O Hf Hf Hf O O Hf O O O O O O Hf O Y O O Ga Y O Y O O Y O Y O O Y O O O Ga", "tags": "00010111010101100110000000010110111000000010110111001100010111111011110112222121121122112121222212112222122121122112121222111122211211121111121211111111111111111111", "positions_angstrom": [[1.98, 3.914, 7.865], [7.871, 2.614, 7.983], [5.545, 5.747, 6.487], [5.574, 8.382, 10.364], [4.013, 0.08, 5.907], [3.04, 6.762, 12.976], [4.14, 6.418, 9.221], [1.955, 4.487, 11.249], [9.98, 6.447, 5.105], [8.688, 7.958, 15.901], [4.756, 4.007, 8.255], [6.679, 0.087, 11.886], [0.583, 4.335, 8.595], [7.224, 10.054, 9.274], [0.338, 4.973, 15.648], [0.914, 9.46, 8.844], [7.845, 2.907, 6.368], [1.002, 3.521, 15.516], [2.288, 10.162, 9.377], [8.814, 4.104, 5.847], [8.344, 1.584, 5.532], [6.611, 7.559, 8.164], [1.002, 4.284, 5.451], [5.262, 9.753, 6.523], [1.362, 9.98, 6.331], [8.335, 0.04, 6.055], [10.143, 5.045, 5.946], [7.781, 0.006, 10.708], [5.351, 8.254, 5.9], [7.5, 5.181, 11.01], [2.152, 8.085, 13.344], [2.798, 0.661, 8.158], [2.057, 5.551, 12.502], [8.949, 7.82, 11.648], [4.115, -0.137, 12.954], [9.176, 7.733, 5.744], [5.084, 4.227, 6.685], [10.095, 8.07, 7.04], [2.203, 3.553, 6.277], [0.196, 9.522, 7.396], [6.27, 3.27, 6.117], [4.989, 9.603, 8.11], [5.689, -0.001, 13.236], [9.394, 0.018, 7.31], [8.622, 1.449, 10.353], [4.58, 4.893, 9.63], [2.123, 1.965, 5.972], [4.106, 7.692, 10.246], [8.898, 9.398, 11.097], [7.987, 6.734, 10.865], [6.756, 10.362, 6.394], [8.835, 9.25, 5.126], [9.634, 5.197, 14.429], [8.457, 7.96, 13.221], [10.26, 2.956, 8.767], [2.582, 0.539, 6.559], [6.294, 7.138, 6.617], [3.106, 8.823, 9.761], [7.734, 7.048, 5.936], [6.028, 9.049, 14.14], [8.388, 4.117, 10.134], [8.557, 4.017, 13.768], [7.742, 4.745, 12.565], [3.919, 7.124, 11.7], [2.014, 0.56, 10.636], [10.331, 5.324, 7.548], [3.449, 4.274, 10.602], [0.974, 5.0, 10.012], [8.724, 2.78, 9.314], [5.988, 4.982, 10.474], [3.7, 4.014, 5.869], [6.155, 8.889, 8.973], [6.107, 1.205, 14.155], [2.172, 6.893, 22.112], [5.67, 0.21, 23.64], [0.422, 0.523, 21.814], [5.669, 3.017, 23.578], [9.938, 1.214, 16.935], [9.173, 1.643, 22.107], [2.503, 10.046, 14.066], [9.586, 6.834, 19.985], [2.17, 0.21, 23.635], [3.324, 3.953, 19.659], [3.243, 2.041, 19.05], [5.673, 8.27, 23.586], [5.673, 6.894, 22.117], [3.675, 7.338, 17.867], [2.234, 1.069, 15.363], [3.923, 9.558, 23.212], [2.158, 8.248, 19.987], [0.424, 9.56, 23.21], [1.257, 6.249, 15.446], [3.921, 0.524, 21.82], [9.172, 5.458, 23.637], [5.667, 5.456, 23.64], [7.426, 8.302, 21.635], [2.185, 8.534, 17.103], [0.422, 5.776, 21.818], [9.657, 9.644, 16.818], [6.112, 1.822, 19.884], [2.17, 5.456, 23.633], [3.921, 5.777, 21.817], [2.168, 3.017, 23.573], [7.421, 5.778, 21.825], [6.79, 0.269, 17.74], [3.915, 3.046, 21.623], [0.419, 4.306, 23.202], [4.079, 6.412, 14.145], [0.421, 8.297, 21.632], [9.355, 2.687, 13.371], [7.17, 3.722, 19.512], [3.918, 4.307, 23.204], [5.67, 1.642, 22.111], [7.875, 2.762, 17.903], [0.741, 9.121, 15.578], [7.423, 9.56, 23.216], [3.701, 4.528, 17.73], [2.17, 1.642, 22.104], [7.455, -0.066, 19.566], [2.175, 8.268, 23.581], [9.17, 3.018, 23.576], [0.417, 3.048, 21.619], [10.717, 8.47, 19.552], [4.079, 8.488, 19.563], [9.795, 2.462, 18.512], [0.738, 7.207, 18.036], [7.42, 3.051, 21.625], [7.422, 0.528, 21.826], [9.173, 8.269, 23.589], [4.87, 1.972, 16.814], [3.528, 9.876, 18.11], [7.42, 4.308, 23.209], [5.143, 5.935, 18.115], [4.818, 0.881, 18.46], [5.267, 4.444, 19.712], [9.176, 0.211, 23.637], [10.749, 5.406, 19.013], [1.085, 3.432, 18.457], [2.034, 5.422, 19.969], [5.421, 7.018, 19.839], [9.208, 4.138, 19.616], [3.93, 8.3, 21.63], [8.886, 9.27, 18.733], [9.173, 6.896, 22.117], [7.071, 5.275, 18.116], [10.639, 7.464, 13.988], [5.55, 9.859, 19.866], [5.894, 6.814, 16.302], [4.847, 7.731, 15.11], [0.342, 1.381, 11.483], [10.427, 7.328, 11.827], [2.73, 2.716, 16.776], [7.611, 3.843, 15.087], [3.493, 8.908, 15.536], [10.593, 1.56, 14.833], [9.929, 5.041, 17.024], [6.938, 1.783, 16.008], [0.835, 9.762, 18.068], [1.329, 3.155, 11.838], [7.898, 5.821, 16.249], [9.064, 1.288, 19.968], [8.583, 0.043, 15.201], [0.756, 0.228, 13.248], [7.822, 8.987, 14.576]]}, "run_times": ["melt and quench of 2 cells with the learned potential PET-MAD, 64 runs (164 atoms): 2,831 to 5,038 s each on 4 vCPUs (AMD EPYC, Intel Xeon).", "r²SCAN relaxation, 128 runs (164 atoms): 103 to 878 s each on 16 vCPUs (AMD EPYC, Intel Xeon).", "HSE06 single point, 4 runs (164 atoms): 434 to 702 s each on 16 vCPUs (AMD EPYC, Intel Xeon)."]}